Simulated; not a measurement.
{"material": "amorphous La₅₆Hf₃₈Ti₆ oxide", "family": "amorphous high-κ oxides", "design": {"base": "La", "second": "Ti", "second_percent": 6, "third": "Hf", "third_percent": 38, "fourth": null, "fourth_percent": 0, "nitrogen": 0}, "nominal_atomic_percent": {"Hf": 13.97, "La": 20.59, "O": 63.24, "Ti": 2.21}, "method": "One cell of this glass, which learned potentials quenched from the melt and DFT then relaxed. One cell's values scatter about the glass's. Springs kept the hot anions from pairing. So fast a quench leaves more disorder than a real glass has, and the composition may really crystallise or unmix. VASP then calculated the cells in r²SCAN+rVV10 at one k-point, without spin. A cell counts as relaxed if no force is over 0.15 eV/Å. A learned potential proposes how the ions follow a strain or a field, and directions in which it slides are pinned. That can leave one cell's modulus a fifth too high. The moduli are Voigt's averages, an upper bound. Neighbours are counted within 1.32 times the cation's usual distance to its three nearest anions, and their means are over the cations. The mean bond length averages each kind of bond's median. The formation energy is from the elements' crystals and molecules, whose runs had their own cutoff and k-meshes, with no correction. The electrons' responses are plain r²SCAN's. The spectrum is of independent electrons on a finer mesh, with the empty bands raised by HSE06's shift. Tauc's line is fitted where α is 30,000 to 200,000 per cm, and no gap is given where it ends well below the cells' lowest transitions. The index is at 633 nm, from ε∞ in a finite field, with that spectrum's dispersion.", "check_against_measurements": {"summary": "Against measurements on dense films and bulk glasses of oxides and oxynitrides, this method's mean error, and its root-mean-square error in a change, were: density 1% low and 5% (45 cases); Young's modulus 18% low and 21% (29 cases); index 1% high and 3% (34 cases); dielectric constant κ 3% low and 37% (76 cases); Tauc gap 13% low and 23% (31 cases, and 1 with no value). Over amorphous materials of all sorts, they were 1% high and 2% for 50 bond lengths, and 1% high and 13% for 53 coordination numbers. No formation energy or thermal conductivity was compared.", "properties": {"density": {"bar": "met", "least_change_taken_as_resolved": "12%"}, "Young's modulus": {"bar": "missed, with an error in a change of 21% (23% among films), against a bar of 11% and 64% for predicting no change", "least_change_taken_as_resolved": "26%"}, "refractive index": {"bar": "missed, with an error in a change of 4.1% among films, against a bar of 3.5% and 19% for predicting no change", "least_change_taken_as_resolved": "7%"}, "dielectric constant κ": {"bar": "missed, with an error in a change of 37% (45% among films), against a bar of 15% and 90% for predicting no change", "least_change_taken_as_resolved": "57%"}, "Tauc gap": {"bar": "missed, with an error in a change of 23%, against a bar of 9% and 39% for predicting no change", "least_change_taken_as_resolved": "26%"}, "mean bond length": {"bar": "missed, with an error in a change of 2.7% among films, against a bar of 2% and 22% for predicting no change", "least_change_taken_as_resolved": "4%"}, "mean coordination number": {"bar": "missed, with an error in a change of 13% (15% among films), against a bar of 10% and 69% for predicting no change", "least_change_taken_as_resolved": "17%"}}}, "known_limit": "In the comparison with measurements, five of nine films with much La or Zr had a calculated κ of 1.6 to 1.8 times the measured one, though two of LaLuO₃ had a third too little. So a rise in κ that comes from adding either may not be real.", "atoms_in_the_cell": {"Hf": 14, "La": 20, "O": 62, "Ti": 2}, "density_g_per_cm3": 7.102, "youngs_modulus_gpa": 84.033, "mean_coordination": 6.222, "mean_bond_length_angstrom": 2.299, "formation_energy_ev_per_atom": -3.709, "static_dielectric_constant": 21.808, "refractive_index": 2.062, "tauc_gap_ev": 4.754, "bulk_modulus_gpa": 89.263, "shear_modulus_gpa": 31.283, "electronic_dielectric_constant": 4.119, "hse06_gap_between_levels_at_gamma_ev": 4.916, "failures": [], "structure_from_the_learned_potential": {"cubic_cell_side_angstrom": 11.436, "positions_angstrom": {"Hf": [[6.801, 1.305, 4.56], [0.646, 7.436, 3.216], [0.846, 1.612, 1.017], [1.188, 10.463, 3.192], [2.552, 5.854, 8.175], [8.95, 6.61, 3.769], [10.152, 1.461, 4.24], [8.371, 5.751, 10.435], [8.079, 0.799, 7.536], [6.699, 4.54, 2.664], [11.121, 0.398, 9.794], [3.289, 0.268, 11.118], [2.566, 2.637, 8.537], [10.378, 8.692, 0.593]], "La": [[5.789, 3.881, 9.531], [7.223, 0.141, 0.254], [4.988, 8.121, 10.023], [9.675, 3.645, 1.446], [0.673, 4.29, 4.963], [1.298, 8.926, 9.393], [4.156, 2.435, 2.202], [4.909, 11.319, 8.034], [10.969, 10.383, 6.442], [8.464, 8.913, 9.058], [4.568, 10.3, 2.842], [4.332, 4.317, 5.596], [2.851, 8.238, 5.623], [3.879, 6.85, 2.596], [1.108, 5.507, 11.249], [6.844, 8.636, 5.707], [10.684, 6.685, 7.089], [7.163, 8.119, 1.362], [10.424, 3.609, 8.888], [7.97, 4.314, 6.189]], "O": [[7.827, 5.164, 0.956], [2.402, 11.042, 4.84], [8.42, 1.142, 3.13], [10.247, 10.088, 10.392], [0.369, 1.46, 5.63], [2.552, 8.79, 3.173], [0.556, 3.574, 1.228], [6.765, 10.314, 2.153], [2.547, 11.357, 1.916], [0.229, 0.851, 2.777], [9.094, 10.06, 1.485], [10.283, 4.317, 6.652], [6.465, 3.384, 4.513], [8.916, 6.58, 8.635], [6.897, 0.639, 9.143], [3.943, 1.466, 9.528], [10.672, 3.224, 3.603], [0.582, 8.93, 4.777], [3.932, 6.303, 6.76], [10.488, 1.617, 0.001], [4.953, 0.317, 0.736], [5.022, 0.968, 3.779], [5.913, 9.114, 7.886], [1.707, 6.429, 1.823], [3.365, 4.278, 9.367], [6.861, 9.56, 10.764], [4.874, 8.203, 1.041], [6.298, 1.09, 6.516], [9.772, 1.266, 8.513], [8.561, 10.415, 7.122], [7.2, 10.731, 4.661], [3.563, 10.123, 9.825], [2.28, 4.002, 6.96], [4.647, 4.672, 3.034], [10.195, 4.876, 10.94], [0.284, 7.678, 10.957], [10.186, 7.144, 2.151], [1.567, 7.55, 7.448], [2.898, 6.999, 9.809], [10.114, 10.821, 4.225], [4.926, 8.533, 4.517], [2.652, 2.727, 4.377], [8.074, 3.955, 9.351], [10.857, 6.319, 4.515], [0.635, 5.368, 8.771], [6.758, 6.56, 3.113], [8.363, 6.648, 5.723], [6.306, 2.924, 1.51], [10.576, 8.756, 7.934], [8.395, 8.61, 3.719], [0.771, 10.98, 8.312], [8.542, 4.656, 3.576], [0.301, 9.173, 2.003], [8.828, 7.656, 11.153], [5.889, 4.076, 7.31], [6.335, 6.096, 10.154], [0.859, 2.228, 9.345], [1.229, 11.427, 11.086], [3.171, 1.406, 6.964], [2.717, 2.141, 0.395], [8.726, 1.821, 5.759], [2.102, 6.339, 4.467]], "Ti": [[2.197, 1.309, 5.421], [8.493, 10.405, 3.249]]}}, "structure_relaxed_by_dft": {"cubic_cell_side_angstrom": 11.417, "positions_angstrom": {"Hf": [[6.791, 1.291, 4.561], [0.642, 7.423, 3.22], [0.9, 1.575, 1.069], [1.03, 10.47, 3.289], [2.585, 5.878, 8.149], [8.916, 6.553, 3.725], [10.126, 1.496, 4.267], [8.344, 5.721, 10.346], [8.069, 0.854, 7.575], [6.704, 4.448, 2.575], [11.135, 0.404, 9.825], [3.307, 0.34, 11.012], [2.588, 2.681, 8.513], [10.347, 8.64, 0.609]], "La": [[5.798, 3.753, 9.519], [7.198, 0.234, 0.352], [4.994, 8.111, 9.974], [9.686, 3.566, 1.403], [0.684, 4.293, 4.943], [1.322, 8.924, 9.421], [4.132, 2.35, 2.256], [4.921, 11.319, 8.012], [10.962, 10.439, 6.504], [8.499, 8.927, 9.082], [4.44, 10.255, 2.764], [4.32, 4.311, 5.553], [2.857, 8.266, 5.607], [3.872, 6.811, 2.586], [1.106, 5.471, 11.222], [6.814, 8.623, 5.68], [10.69, 6.73, 7.043], [7.125, 8.183, 1.356], [10.458, 3.592, 8.811], [7.931, 4.332, 6.267]], "O": [[7.763, 4.938, 0.804], [2.277, 10.977, 4.94], [8.429, 1.142, 3.14], [10.297, 10.05, 10.408], [0.369, 1.533, 5.667], [2.466, 8.79, 3.189], [0.585, 3.545, 1.237], [6.741, 10.35, 2.23], [2.426, 0.058, 2.052], [0.155, 0.905, 2.805], [9.034, 10.032, 1.462], [10.27, 4.361, 6.623], [6.434, 3.363, 4.495], [8.896, 6.632, 8.585], [6.885, 0.817, 9.197], [3.995, 1.542, 9.498], [10.65, 3.244, 3.62], [0.519, 8.874, 4.827], [3.966, 6.313, 6.731], [10.494, 1.573, 0.044], [4.884, 0.277, 0.751], [4.997, 0.88, 3.845], [5.777, 9.123, 7.793], [1.703, 6.414, 1.819], [3.385, 4.307, 9.373], [6.843, 9.587, 10.725], [4.817, 8.226, 1.037], [6.301, 1.06, 6.512], [9.827, 1.221, 8.494], [8.519, 10.431, 7.183], [7.303, 10.714, 4.701], [3.574, 10.138, 9.763], [2.289, 4.031, 6.949], [4.653, 4.619, 2.898], [10.168, 4.823, 10.85], [0.285, 7.644, 10.969], [10.161, 7.096, 2.128], [1.606, 7.573, 7.449], [2.917, 7.003, 9.803], [10.203, 10.808, 4.203], [4.919, 8.477, 4.425], [2.664, 2.715, 4.373], [8.089, 3.975, 9.083], [10.821, 6.298, 4.5], [0.662, 5.377, 8.727], [6.78, 6.48, 2.972], [8.279, 6.617, 5.671], [6.353, 2.712, 1.527], [10.585, 8.781, 7.943], [8.385, 8.573, 3.687], [0.831, 10.985, 8.335], [8.529, 4.602, 3.481], [0.248, 9.176, 2.034], [8.784, 7.594, 11.149], [5.783, 3.971, 7.294], [6.318, 6.063, 10.094], [0.913, 2.229, 9.372], [1.285, 11.401, 11.094], [3.17, 1.425, 6.962], [2.756, 2.163, 0.396], [8.707, 1.851, 5.798], [2.12, 6.33, 4.461]], "Ti": [[2.186, 1.307, 5.435], [8.515, 10.382, 3.265]]}}, "run_times": ["melt and quench on the learned potential PET-MAD-S 1.6 (with VASP's single points, to correct its pressure), 6 runs (98 to 103 atoms): 7,054 to 10,967 s each on 4 vCPUs (AMD EPYC).", "r²SCAN+rVV10 relaxation in VASP, 6 runs (98 to 103 atoms): 571 to 2,348 s each on 16 vCPUs (AMD EPYC, Intel Xeon).", "r²SCAN response to a field in VASP, 4 runs (98 atoms): 2,941 to 4,112 s each on 16 vCPUs (AMD EPYC).", "r²SCAN+rVV10 force constants in VASP, 4 runs (98 atoms): 935 to 2,304 s each on 16 vCPUs (AMD EPYC, Intel Xeon).", "r²SCAN+rVV10 elastic constants in VASP, 6 runs (98 to 103 atoms): 1,884 to 4,952 s each on 16 vCPUs (AMD EPYC, Intel Xeon).", "HSE06 levels in VASP, 4 runs (98 atoms): 337 to 644 s each on 16 vCPUs (AMD EPYC, Intel Xeon).", "r²SCAN optical spectrum in VASP, 4 runs (98 atoms): 1,237 to 1,329 s each on 16 vCPUs (AMD EPYC)."]}